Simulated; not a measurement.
{"material": "amorphous Si₂N₂O", "defect": "F in place of N", "method": "These results are calculated by density functional theory, in the hybrid HSE06 unless a key names another functional. The film is modelled by 6 periodic cells, with no surface, which were chosen from 32 for a low energy, a wide gap and few dangling bonds. First the learned potential PET-MAD-S 1.6 quenched 1 from the melt at about 60 K/ps, with springs to keep hot anions from pairing; learned NEP potentials quenched 5 from the melt at about 4 K/ps and a chosen density, with springs against gas molecules, and the learned PET-MAD-S 1.6 annealed those. r²SCAN then aged each by keeping whichever of over 100 local disturbances lowered it, and r²SCAN+rVV10 relaxed it to zero stress. Plain r²SCAN then relaxed its atoms once more. Each site is a random N atom of a cell. The film only relaxes about the defect, and isn't melted or annealed with it, so an impurity that was there during growth may be bonded otherwise. Our plane-wave PAW DFT code relaxed each charge at fixed volume and spin, first in r²SCAN (500 eV) from distorted starts and from the neighbouring charges' structures, and then in HSE06 (450 eV) from the best of those, at the k-point (¼, ¼, ¼), with Γ too for the band edges. Spin–orbit coupling and zero-point motion are left out. Charged cells have Kumagai and Oba's correction, and vertical levels that of Gake et al., both in our own code, with the film's dielectric constants from perturbation theory in r²SCAN, at Γ in one to three of its cells.", "known_error": "In our tests, mostly on vacancies, H and main-group guests in oxides and nitrides, a site's thermodynamic level in HSE06 moved by 0.05 eV in VASP at the same structures (root mean square), by 0.2 in a cell four times as large, and by 0.2 with 60% more starts, which moved a mean of six sites by 0.1. Most hardly moved, and a few by 1 eV or more. Those starts moved HSE06's vertical levels by 0.4 eV, and formation energies in both HSE06 and r²SCAN by 0.2, apart from two sites in Si₃N₄. Where we compared them, HSE06's gaps of such cells lay from about 1.5 eV under measured ones (SiO₂ and AlN) to about 1 over (Nb₂O₅), so whether a level near an edge is in a real film's gap isn't settled.", "check_against_measurements": "We found no measured level of an identified defect in an amorphous nitride. In HSE06, eleven vertical levels in amorphous oxides were 0.9 eV from measured absorption, photoemission and detrapping energies (root mean square), which misses our bar of 0.6, though an absorption also has the attraction that these leave out. The error in a change was 1.2 eV, against 2.1 for predicting none. HSE06's thermodynamic levels in two silicate glasses failed against redox potentials in melts: under 80% of pairs were in order, and changes were worse than predicting none. A melt compensates each charge and these cells don't, and the errors follow the defect's charge, by about 1 eV for each unit.", "warnings": ["Some of these results are doubtful; see the notes after them."], "definitions": "A level is the Fermi level at which two relaxed charges are equal in energy, whatever barrier lies between them. A vertical level keeps the atoms of its first charge, and has no attraction between electron and hole. Each method's edges are its own highest filled and lowest empty levels of the same cell with nothing added. They can be tail states, and they and the film's own traps can lie on the miscoordinated atoms that a fast quench leaves. U is the level at which a charge gains an electron less that at which it loses one. It is given only at sites where every carrier is on or beside the defect, so its mean needn't be the difference of the mean levels. A carrier counts as spread if under about half of it lies in a sphere of 15 atoms' volume. So small a cell can't hold a shallow, hydrogen-like state. A state with no unpaired electron is spin-restricted. Each method has its own state of each charge, which is the lowest that it found, except that one with a spread carrier has to be 0.7 eV lower to count, and one with a carrier trapped elsewhere 0.5 eV. Charges that weren't tried can be lower, as the film itself can trap further carriers. A bond is any contact within 0.45 Å of the covalent radii's sum that no third atom bridges at over 80°. Formation energies have the Fermi level at the method's own valence edge, and exchange atoms with F₂ molecules and N₂ molecules. They leave out what the glass itself gained, where undoing the defect shows a gain. An atom's spin or share is that in its Voronoi cell.", "charges_tried": ["+2", "+1", "0", "−1"], "site": "2 of 6", "place_angstrom": [4.71, 7.51, 4.01], "bonds_of_the_N_that_was_there_in_r2scan": "Si at 1.71, Si at 1.74, Si at 1.75 Å", "the_host_cells_atoms_by_number_of_bonds_in_r2scan": {"N": {"3": 44}, "O": {"2": 21, "3": 1}, "Si": {"4": 43, "5": 1}}, "structure_before_relaxing_made_from_the_r2scan_host": {"lattice_angstrom": [[11.263, -0.016, 0.034], [-0.017, 10.903, 0.056], [0.034, 0.056, 10.665]], "positions_angstrom": {"N1": [6.02, 0.72, 3.54], "N2": [8.65, 7.94, 7.77], "N3": [7.74, 3.04, 8.18], "N4": [6.32, 3.41, 5.76], "N5": [2.37, 7.29, 5.45], "N6": [6.5, 10.7, 0.97], "N7": [9.62, 5.68, 1.91], "N8": [10.69, 3.6, 8.2], "N9": [6.73, 6.62, 5.93], "N10": [1.25, 10.53, 1.09], "N11": [2.36, 8.03, 0.31], "N12": [1.79, 3.39, 8.07], "N13": [4.74, 6.95, 9.86], "N14": [2.64, 7.97, 8.29], "N15": [6.69, 5.69, 8.48], "N16": [4.61, 8.49, 6.54], "N17": [7.08, 6.24, 0.83], "N18": [3.99, 10.61, 2.2], "N19": [11.16, 1.14, 9.6], "N20": [6.16, 3.87, 10.51], "N21": [10.05, 3.63, 3.53], "N22": [0.13, 8.1, 6.72], "N23": [7.45, 0.67, 6.04], "N24": [9.88, 1.01, 4.5], "N25": [3.45, 3.3, 0.99], "N26": [0.91, 2.76, 0.24], "N27": [10.05, 10.53, 7.37], "N28": [9.3, 9.41, 5.38], "N29": [0.41, 9.38, 9.29], "N30": [7.08, 8.58, 10.02], "N31": [9.05, 10.04, 9.87], "N32": [0.37, 3.45, 5.36], "N33": [3.88, 5.75, 7.33], "N34": [4.93, 4.99, 4.56], "N35": [2.87, 6.47, 2.73], "N36": [0.07, 6.18, 4.13], "N37": [4.34, 9.75, 10.13], "N38": [4.14, 2.52, 3.79], "N39": [4.3, 4.11, 8.98], "N40": [4.5, 10.82, 5.25], "N41": [9.05, 2.83, 6.14], "N42": [6.81, 9.15, 4.66], "N43": [0.33, 7.7, 1.61], "O44": [0.87, 5.58, 6.73], "O45": [2.13, 9.99, 6.81], "O46": [8.67, 4.71, 10.08], "O47": [5.34, 8.25, 1.4], "O48": [2.15, 9.01, 3.32], "O49": [10.62, 1.09, 1.84], "O50": [9.45, 7.24, 10.31], "O51": [1.65, 5.37, 0.57], "O52": [4.24, 11.06, 7.78], "O53": [6.55, 0.19, 8.98], "O54": [9.15, 7.69, 3.39], "O55": [7.66, 3.94, 2.01], "O56": [3.64, 3.22, 6.32], "O57": [5.13, 4.85, 2.14], "O58": [8.9, 5.35, 7.1], "O59": [8.79, 10.11, 2.89], "O60": [8.21, 1.54, 2.19], "O61": [2.38, 0.68, 3.57], "O62": [4.5, 1.57, 9.88], "O63": [5.68, 2.27, 1.63], "O64": [7.86, 5.13, 4.17], "O65": [1.39, 3.97, 2.74], "Si66": [9.17, 3.78, 7.54], "Si67": [4.98, 9.83, 1.1], "Si68": [5.76, 7.96, 5.31], "Si69": [3.78, 10.08, 6.59], "Si70": [7.27, 4.25, 9.29], "Si71": [7.35, 10.28, 10.2], "Si72": [10.47, 6.95, 2.75], "Si73": [2.31, 10.43, 2.49], "Si74": [4.16, 0.69, 3.67], "Si75": [7.44, 2.35, 6.53], "Si76": [3.55, 8.22, 9.74], "Si77": [7.74, 6.49, 7.34], "Si78": [1.84, 6.79, 1.35], "Si79": [8.65, 8.37, 9.45], "Si80": [8.77, 5.95, 0.44], "Si81": [2.97, 7.76, 3.92], "Si82": [6.52, 4.7, 1.21], "Si83": [4.6, 3.12, 10.29], "Si84": [6.26, 10.78, 5.0], "Si85": [4.7, 3.4, 5.12], "Si86": [1.82, 3.86, 1.15], "Si87": [3.39, 7.29, 6.86], "Si88": [8.44, 8.99, 4.02], "Si89": [8.8, 4.58, 2.96], "Si90": [10.44, 10.63, 9.03], "Si91": [3.3, 4.08, 7.65], "Si92": [0.54, 2.77, 9.19], "Si93": [6.69, 1.04, 2.08], "Si94": [9.17, 0.13, 5.87], "Si95": [4.92, 0.19, 9.16], "Si96": [4.42, 5.98, 3.3], "Si97": [4.96, 5.7, 8.7], "Si98": [6.57, 5.06, 5.15], "Si99": [0.39, 1.11, 0.57], "Si100": [9.43, 0.71, 2.86], "Si101": [6.05, 7.44, 0.16], "Si102": [0.29, 4.42, 3.88], "Si103": [0.62, 4.0, 6.96], "Si104": [0.92, 8.96, 0.34], "Si105": [0.73, 6.83, 5.68], "Si106": [1.29, 8.92, 7.8], "Si107": [9.85, 8.82, 6.84], "Si108": [4.48, 3.11, 2.29], "Si109": [10.15, 2.64, 4.91], "F110": [4.71, 7.51, 4.01]}}, "gap_in_hse06_ev": 4.63, "gap_in_r2scan_ev": 3.67, "levels": [{"charges": "+2/+1", "above_valence_edge_in_hse06_ev": 2.16, "below_conduction_edge_in_hse06_ev": 2.46, "above_valence_edge_in_r2scan_ev": 1.35, "notes_on_hse06": ["Here the spin changes on the atoms beside the F, and hardly on the F itself."]}, {"charges": "+1/0", "above_valence_edge_in_hse06_ev": 1.14, "below_conduction_edge_in_hse06_ev": 3.49, "above_valence_edge_in_r2scan_ev": 0.57, "notes_on_hse06": ["Here the spin changes on the atoms beside the F, and hardly on the F itself."]}, {"charges": "0/−1", "above_valence_edge_in_hse06_ev": 3.62, "below_conduction_edge_in_hse06_ev": 1.0, "above_valence_edge_in_r2scan_ev": 2.95, "notes_on_hse06": ["Here the spin changes on the atoms beside the F, and hardly on the F itself."]}, {"charges": "+2/0", "above_valence_edge_in_hse06_ev": 1.65, "below_conduction_edge_in_hse06_ev": 2.97, "above_valence_edge_in_r2scan_ev": 0.96}], "vertical_levels": [{"from_charge": "+1", "to_charge": "+2", "above_valence_edge_in_hse06_ev": -0.45, "below_conduction_edge_in_hse06_ev": 5.08, "notes_on_hse06": ["Here it lies within the valence band."]}, {"from_charge": "+1", "to_charge": "0", "above_valence_edge_in_hse06_ev": 3.64, "below_conduction_edge_in_hse06_ev": 0.99}, {"from_charge": "−1", "to_charge": "0", "above_valence_edge_in_hse06_ev": 2.27, "below_conduction_edge_in_hse06_ev": 2.36}], "u_by_charge_in_hse06_ev": {"+1": -1.02, "0": 2.48}, "states_in_hse06": [{"charge": "+2", "unpaired_electrons": 0, "lowest_of_the_charges_tried_at_fermi_levels": "below 1.65 eV", "formation_energy_in_hse06_ev": -3.99, "formation_energy_in_r2scan_ev": -2.65, "correction_included_in_hse06_ev": 0.96, "bonds_of_the_added_F": "Si at 1.67, Si at 1.98 Å", "unpaired_electrons_tried_in_either_method": [0], "starts": {"HSE06": 1, "r²SCAN": 10}, "largest_force_ev_per_angstrom": 0.025, "relaxed_positions_of_atoms_that_moved_over_0.15_angstrom": {"N5": [2.28, 7.15, 5.5], "N16": [4.57, 8.43, 6.32], "N18": [3.94, 10.44, 2.3], "N21": [10.07, 3.8, 3.57], "N36": [0.34, 6.39, 4.04], "O44": [0.63, 5.58, 6.88], "O48": [1.83, 8.95, 3.42], "O52": [4.29, 10.88, 7.8], "Si68": [5.95, 8.0, 5.44], "Si78": [1.88, 6.79, 1.2], "Si81": [1.97, 7.41, 3.86], "Si105": [0.65, 6.84, 5.92], "F110": [5.27, 7.3, 3.72]}}, {"charge": "+1", "unpaired_electrons": 1, "carriers": "on or beside the defect", "formation_energy_in_hse06_ev": -1.83, "formation_energy_in_r2scan_ev": -1.31, "correction_included_in_hse06_ev": 0.26, "bonds_of_the_added_F": "Si at 1.63 Å", "atoms_with_most_spin": [{"atom": "Si96", "spin": 0.61, "from_the_added_atom_angstrom": 2.4, "bonds": "N at 1.71, O at 1.73, N at 1.75 Å"}], "other_minima": [{"uncorrected_energy_over_this_in_hse06_ev": 0.08, "unpaired_electrons": 1}], "unpaired_electrons_tried_in_either_method": [1], "starts": {"HSE06": 2, "r²SCAN": 15}, "largest_force_ev_per_angstrom": 0.028, "relaxed_positions_of_atoms_that_moved_over_0.15_angstrom": {"N34": [4.93, 5.21, 4.52], "O48": [1.95, 9.05, 3.34], "O57": [5.12, 4.67, 2.08], "Si68": [5.99, 8.08, 5.68], "Si81": [2.78, 7.81, 3.91], "Si85": [4.66, 3.55, 5.06], "Si96": [4.6, 6.01, 3.04], "F110": [4.35, 8.21, 4.04]}}, {"charge": "0", "unpaired_electrons": 0, "carriers": "on or beside the defect", "lowest_of_the_charges_tried_at_fermi_levels": "above 1.65 eV and below 3.62 eV", "formation_energy_in_hse06_ev": -0.69, "formation_energy_in_r2scan_ev": -0.74, "bonds_of_the_added_F": "Si at 1.60 Å", "unpaired_electrons_tried_in_either_method": [0, 2], "starts": {"HSE06": 1, "r²SCAN": 18}, "largest_force_ev_per_angstrom": 0.055, "relaxed_positions_of_atoms_that_moved_over_0.15_angstrom": {"N35": [3.15, 6.62, 2.76], "O51": [1.78, 5.42, 0.69], "O57": [5.14, 4.7, 2.11], "Si78": [1.96, 6.86, 1.44], "Si81": [3.19, 7.84, 4.05], "Si96": [4.64, 5.94, 3.18], "F110": [6.01, 6.76, 3.1]}}, {"charge": "−1", "unpaired_electrons": 1, "carriers": "on or beside the defect", "lowest_of_the_charges_tried_at_fermi_levels": "above 3.62 eV", "formation_energy_in_hse06_ev": 2.94, "formation_energy_in_r2scan_ev": 2.21, "correction_included_in_hse06_ev": 0.23, "bonds_of_the_added_F": "Si at 1.59 Å", "shortest_new_or_shortened_unbridged_contacts_between_the_films_cations": ["Si68–Si96 at 2.46 Å"], "atoms_with_most_spin": [{"atom": "Si96", "spin": 0.51, "from_the_added_atom_angstrom": 2.7, "bonds": "N at 1.73, N at 1.88, Si at 2.46 Å"}, {"atom": "Si68", "spin": 0.12, "from_the_added_atom_angstrom": 2.4, "bonds": "N at 1.74, N at 1.78, N at 1.80, Si at 2.46 Å"}], "other_minima": [{"uncorrected_energy_over_this_in_hse06_ev": -0.11, "unpaired_electrons": 1, "carriers": "some trapped elsewhere in the film"}], "unpaired_electrons_tried_in_either_method": [1], "starts": {"HSE06": 2, "r²SCAN": 28}, "largest_force_ev_per_angstrom": 0.03, "relaxed_positions_of_atoms_that_moved_over_0.15_angstrom": {"N35": [3.01, 6.78, 2.84], "O48": [1.66, 9.16, 3.34], "O51": [1.82, 5.43, 0.68], "O55": [7.81, 3.89, 1.88], "O57": [5.26, 4.61, 2.16], "Si68": [5.74, 7.83, 5.23], "Si78": [1.96, 6.88, 1.43], "Si81": [2.62, 8.01, 3.94], "Si96": [4.73, 6.41, 3.49], "F110": [3.95, 8.88, 4.05]}}], "notes_on_the_results": {"warnings": ["In Si₃N₄, in both HSE06 and r²SCAN, a longer search lowered a few sites of defects in place of N by 2 eV or more, as the network rebonded about them, so these formation energies are the least settled."]}}